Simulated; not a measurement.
{"formula": "LaMg3", "space_group": "Fm-3m", "property": "shifts of the vibrations at Γ with pressure", "method": {"name": "harmonic modes at Γ, from force constants by perturbation theory in r²SCAN, in cells with 2% less and more volume, with the shape and atoms relaxed", "program": "The DFT code, with our own scripts for the modes and their slopes", "known_error": "In our only test on a metal, Sb, the slope was nearly twice the measured one, while in 14 insulators without moments, half of 62 measured slopes, all under 10 cm⁻¹ per GPa, were met within 0.4."}, "notes": ["A Grüneisen parameter is −d ln ν/d ln V, and a slope is that times the frequency over the bulk modulus, both at zero pressure and 0 K.", "In our tests on 20 non-magnetic metals in r²SCAN, 1.5 times the k-points along each axis changed the highest line's Grüneisen parameter by 3% or less in 18, and by 10 and 14% in the other two.", "In our tests, two codes' Grüneisen parameters differed by up to 0.15 for lines above 170 cm⁻¹, and mostly by up to 0.4 for those from 90 to 150, and none under 90 was compared.", "The k-points can move a metal's low modes far: in our tests a denser mesh raised one by half in one metal, and made a large imaginary one real in another."], "caution": "Some of these results are doubtful; see the notes after them.", "values": {"highest_mode_slope_cm-1_per_GPa": 7.2, "highest_mode_gruneisen_parameter": 1.2, "least_gruneisen_parameter_of_modes_from_50_cm-1": 1.2, "modes": [{"frequency_cm-1": 171, "symmetry": "T1u", "allowed_in": "infrared", "gruneisen_parameter": 1.54, "slope_cm-1_per_GPa": 6.9, "kinetic_energy_and_motion": "Mg 75%, La 25%"}, {"frequency_cm-1": 188, "symmetry": "T2g", "allowed_in": "Raman", "gruneisen_parameter": 1.33, "slope_cm-1_per_GPa": 6.5, "kinetic_energy_and_motion": "Mg 100%"}, {"frequency_cm-1": 231, "symmetry": "T1u", "allowed_in": "infrared", "gruneisen_parameter": 1.2, "slope_cm-1_per_GPa": 7.2, "kinetic_energy_and_motion": "Mg 90%"}], "bulk_modulus_GPa": 38}, "structure": {"cell": {"a": 7.501}, "sites": [["La", "4a", 0, 0, 0], ["Mg", "4b", 0.5, 0.5, 0.5], ["Mg", "8c", 0.25, 0.25, 0.25]], "relaxed_in": "r²SCAN", "starting_structure": "a measured one from the Crystallography Open Database"}, "ground_state": {"method": "r²SCAN", "program": "dft", "energy_above_hull_meV_per_atom": 0, "magnetic_order": "none"}, "notes_on_the_results": {"notes": ["If it's really a metal, free electrons largely hide the infrared lines.", "A separate calculation of its harmonic spectrum, by frozen waves, found no imaginary mode at its own wavevectors.", "The remaining notes are on the crystal's structure and ground state.", "Learned potentials relaxed some other structures of this formula and put them higher, and DFT didn't calculate them, so one may still be lower."]}, "run_times": {"this_property": ["r²SCAN relaxation in a fixed cell, 3 runs (4 atoms, 2,000 k-points, 1 step): 7 to 8 s each on 4 vCPUs (AMD EPYC), summing to 23 s.", "r²SCAN DFPT Γ-point phonons with their ground state, 3 runs (4 atoms, 2,000 k-points): 75 s to 2.1 min each on 16 vCPUs, summing to 5.1 min.", "Together these used 83 vCPU-minutes."]}}